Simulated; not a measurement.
{"formula": "Ca2NiWO6", "space_group": "P2_1/c", "property": "surface energy and band edges", "of": {"face": "(0 1 0)", "termination": "O, with O at 0.50 Å beneath it as cut"}, "method": {"name": "r²SCAN+U (U = 2.4 eV on Ni and 3 eV on W) on a slab, with HSE06 for the band edges that are marked so", "program": "dft", "known_error": "Magnets with a gap are untested, and on ten faces of other crystals ionisation energies were on average 0.8 eV too low in r²SCAN and 0.4 eV off in HSE06, and up to 1.7 and 1.1 too low. No slab in those tests had a U."}, "notes": ["The slab was started in the crystal's magnetic order, and no other was tried at the face.", "The band edges are the crystal's own, and leave out the face's states in the gap.", "The moments are sizes, for each element's outermost atoms, however deep those lie. Each is within a sphere whose radius is about 0.4 of its atom's shortest bond, so a change in that bond at the face changes the value by that alone.", "The cut isn't flat, but goes round some atoms.", "The cut breaks 19.3 Ca–O (2.36 to 2.72 Å) and 9.7 Ni–O (2.07 to 2.09 Å) bonds per nm², for the two new faces together.", "With a U, the d or f electrons at a face may have several states, and no other was sought.", "The slab is bare and stoichiometric. A learned potential (PET-OMat) chose its cut and starting positions, from which r²SCAN+U relaxed it, with its middle held. A reconstruction may have been missed.", "The values leave out spin–orbit coupling.", "The remaining notes are on the crystal's structure and ground state.", "In our tests on oxides of divalent Mn or Ni, the gap in r²SCAN with a U was mostly too narrow, by up to 1.8 eV.", "r²SCAN+U can choose the wrong magnetic order, or give one to a crystal that really has none."], "caution": "Some of these results are doubtful; see the notes after them.", "structure": {"cell": {"a": 5.388, "b": 5.553, "c": 9.351, "beta": 124.8}, "sites": [["Ca", "4e", 0.2348, 0.0535, 0.7476], ["Ni", "2a", 0, 0, 0], ["W", "2d", 0.5, 0, 0.5], ["O", "4e", 0.1682, 0.1942, 0.4559], ["O", "4e", 0.2599, 0.7156, 0.4505], ["O", "4e", 0.3497, 0.0279, 0.2591]], "relaxed_in": "r²SCAN+U (U = 2.4 eV on Ni and 3 eV on W)", "starting_structure": "a measured one from the Crystallography Open Database", "slab": {"atoms": 120, "thickness_A": 16.7, "surface_cell": {"a": 9.35, "b": 9.41, "gamma": 70.1}}}, "values": {"surface_energy_J_per_m2": 1.19, "ionisation_energy_eV": 6.83, "electron_affinity_eV": 3.43, "ionisation_energy_hse06_eV": 7.47, "electron_affinity_hse06_eV": 3.2, "gap_at_face_eV": 2.62, "filled_surface_states_above_valence_top_eV": 0.34, "empty_surface_states_below_conduction_bottom_eV": 0.43, "tensile_surface_stress_averaged_over_directions_N_per_m": 0.2, "outer_atoms_move_out_from_slab_middle_A": {"O": -0.09}, "moment_within_spheres_of_topmost_atoms_μB": {"Ni": 1.61}, "their_moment_within_spheres_in_the_crystal_μB": {"Ni": 1.71}}, "ground_state": {"method": "r²SCAN+U", "program": "dft", "energy_above_hull_meV_per_atom": 0, "magnetic_order": "antiferromagnetic"}, "notes_on_the_results": {"notes": ["The surface stress isn't converged with thickness: a thinner slab gives -0.1 N/m."]}, "run_times": {"this_property": ["The learned potential PET-OMat, first guess at the structure, which DFT may not use (40 atoms): 10 s on 4 vCPUs (AMD EPYC).", "The learned potential PET-OMat, screening and relaxations of candidate slabs, 4 runs: from 2.1 min (at most 96 atoms, 1 face) to 9.5 min (at most 200 atoms, 9 faces) on 16 vCPUs (AMD EPYC), summing to 19 min.", "r²SCAN+U relaxation in a fixed cell, 8 runs (spin-polarised, cell with vacuum): from 2.1 min (80 atoms, 4 k-points, 9 steps) to 6.4 min (120 atoms, 6 k-points, 7 steps) on 16 vCPUs (AMD EPYC), summing to 29 min.", "r²SCAN+U single point, 16 runs (spin-polarised): from 28 s (40 atoms, 45 k-points) to 4.9 min (120 atoms, 9 k-points, cell with vacuum) on 16 vCPUs (AMD EPYC), summing to 37 min.", "r²SCAN+U single point with band energies, 6 runs (spin-polarised): from 14 s (40 atoms, 12 k-points, bands at 1 k-point) to 11 min (120 atoms, 8 k-points, bands at 18 k-points, cell with vacuum) on 16 vCPUs (AMD EPYC), summing to 41 min.", "HSE06 single point with band energies (40 atoms, 12 k-points, bands at 1 k-point, spin-polarised): 1.9 min on 16 vCPUs (AMD EPYC).", "HSE06 single point, 4 runs (80 atoms, spin-polarised, cell with vacuum): from 48 min (3 k-points) to 1.8 h (4 k-points) on 32 vCPUs (AMD EPYC), summing to 5.5 h.", "Together these used 211 vCPU-hours.", "These runs were for 4 cuts of its faces together."]}}